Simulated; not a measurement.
{"formula": "ZnCo2O4", "space_group": "Fd-3m", "property": "Bader charges", "method": {"name": "r²SCAN+U (U = 2.3 eV on Co), with Bader's analysis of the density", "program": "our DFT code", "known_error": "In our tests on over 100 crystals, our DFT code's and VASP's mean charges of an element differed by 0.01 e in the median, and by about 0.3 e at most, in perchlorates, where our DFT code's match a calculation with all the electrons."}, "notes": ["A Bader charge is not an oxidation state: in a salt it's usually smaller, and in an alloy it also counts how the atoms share the space.", "Our own script averages the atoms' charges, and gives any maximum of the density on a bond between two like atoms of a non-metal or metalloid to those atoms.", "The remaining notes are on the crystal's structure and ground state.", "In a compound of low-spin Fe, Co or Ni without moments, the gap in r²SCAN+U can be too wide as well as too narrow."], "values": {"mean_charges_e": {"Zn": 1.34, "Co": 1.51, "O": -1.09}, "mean_basin_volumes_Å3": {"Zn": 10.2, "Co": 7.2, "O": 10.3}}, "structure": {"origin_choice": 2, "cell": {"a": 8.068}, "sites": [["Zn", "8a", 0.125, 0.125, 0.125], ["Co", "16d", 0.5, 0.5, 0.5], ["O", "32e", 0.2638, 0.2638, 0.2638]], "relaxed_in": "r²SCAN+U (U = 2.3 eV on Co)", "starting_structure": "a guess, made by putting other elements into another crystal's structure, and relaxing or resizing it with learned potentials"}, "ground_state": {"method": "r²SCAN+U", "program": "our DFT code", "energy_above_hull_meV_per_atom": 0, "magnetic_order": "none"}, "notes_on_the_results": {"notes": ["The remaining notes are on the crystal's structure and ground state.", "The crystal's relaxation began in space group I4_1/amd with 14 atoms in the primitive cell, and ended within 0.03 Å of the higher symmetry of space group Fd-3m."]}, "run_times": {"this_property": ["Our DFT code, r²SCAN+U single point with Bader charges (14 atoms, 7×7×7 k-mesh): 20 s on 4 vCPUs (AMD EPYC)."]}}